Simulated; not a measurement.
{"formula": "Sr4Bi6O19", "space_group": "I23", "property": "electric field gradients and quadrupole couplings", "method": {"name": "r²SCAN", "program": "dft", "known_error": "In our tests on 74 crystals, 83 quadrupole couplings of various elements lay typically 10% from the measured ones, and within 25% four times in five, though small ones can be far off."}, "notes": ["The gradients are for atoms at rest. Vzz is the tensor's principal value of largest size. A coupling is the size of eQVzz/h, for the isotope's tabulated quadrupole moment Q (Stone, IAEA, INDC(NDS)-0833, 2021, and for Bi arXiv:2503.19488). A site's number counts its element's sites in the structure's order. The gradients are calculated with harder PAW data than usual, which can change the gradients at elements other than Bi by about a tenth.", "Spin–orbit coupling is left out, which can move the gradients at and beside Bi. In our tests it moved some heavy elements' by next to nothing, and Bi's in Bi₂Se₃ by over half."], "caution": "Some of these results are doubtful; see the notes after them.", "values": {"sites": {"Sr": {"Vzz_1e21_V_per_m2": -2.97, "asymmetry": 0.0, "isotope": "87Sr", "quadrupole_coupling_size_MHz": 21.9, "highest_NQR_line_MHz": 3.65}, "Bi": {"Vzz_1e21_V_per_m2": -6.5, "asymmetry": 0.77, "Vzz_axis": "along ⟨100⟩", "isotope": "209Bi", "quadrupole_coupling_size_MHz": 66.3, "highest_NQR_line_MHz": 10.5}, "O1": {"Vzz_1e21_V_per_m2": 0.0}, "O2": {"Vzz_1e21_V_per_m2": -9.5, "asymmetry": 0.59, "isotope": "17O", "quadrupole_coupling_size_MHz": 5.88, "highest_NQR_line_MHz": 1.66}, "O3": {"Vzz_1e21_V_per_m2": -11.3, "asymmetry": 0.88, "isotope": "17O", "quadrupole_coupling_size_MHz": 6.97, "highest_NQR_line_MHz": 1.88}}}, "structure": {"cell": {"a": 9.717}, "sites": [["Sr", "8c", 0.1433, 0.1433, 0.1433], ["Bi", "12e", 0.1665, 0.5, 0], ["O", "2a", 0, 0, 0], ["O", "12d", 0.3574, 0, 0], ["O", "24f", 0.0087, 0.2845, 0.6783]], "relaxed_in": "r²SCAN", "starting_structure": "a calculated one from the Alexandria database"}, "ground_state": {"method": "r²SCAN", "program": "dft", "energy_above_hull_meV_per_atom": 66, "magnetic_order": "none"}, "notes_on_the_results": {"notes": ["By Löwdin's projections, Bi's p orbital along the axis of Vzz holds 0.56 electrons, and the two across it 0.57 each on average. These counts move charge from anions to cations, so they compare only between sites with like neighbours, and to about 0.03 electron. In our tests an imbalance of under 0.2 electron followed the gradient poorly.", "Where the asymmetry is near 1, Vzz's sign and axis say little.", "The remaining notes are on the crystal's structure and ground state.", "At its size, the gap in r²SCAN is typically 20 to 40% too narrow, by our tests, and can be under half the real one."]}, "run_times": {"this_property": ["r²SCAN single point with electric field gradients (29 atoms, 5×5×5 k-mesh, 800 eV cutoff): 74 s on 4 vCPUs (AMD EPYC).", "r²SCAN single point (29 atoms, 5×5×5 k-mesh): 38 s on 4 vCPUs (AMD EPYC).", "Together these used 7.5 vCPU-minutes."]}}